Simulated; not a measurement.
{"formula": "La3MgAl2", "space_group": "P-3m1", "property": "plasma frequency and Fermi velocity", "method": {"name": "r²SCAN", "program": "The DFT code and BoltzTraP2 26.3.1", "known_error": "In our tests on 28 metals, its plasma frequencies missed the measured ones by 13% in the median and were mostly too high, most of all in the magnets Fe and FeSn, at 1.7 and 2.6 times the measured."}, "notes": ["BoltzTraP2 interpolated the bands from 204 irreducible k-points. The sums over the Fermi surface are at 300 K, without spin–orbit coupling. The plasma frequency is Drude's, unscreened. All electrons are taken to have one mean free path λ, which isn't calculated. Correlations that make electrons heavier are left out."], "structure": {"cell": {"a": 5.461, "c": 13.387}, "sites": [["La", "2c", 0, 0, 0.2421], ["La", "2d", "1/3", "2/3", 0.0753], ["La", "2d", "1/3", "2/3", 0.582], ["Mg", "2d", "1/3", "2/3", 0.3285], ["Al", "1a", 0, 0, 0], ["Al", "1b", 0, 0, 0.5], ["Al", "2d", "1/3", "2/3", 0.8249]], "relaxed_in": "r²SCAN", "starting_structure": "a calculated one from the Alexandria database"}, "values": {"plasma_frequency_eV": 1.97, "rms_fermi_velocity_1e5_m_per_s": 2.68, "resistivity_times_mean_free_path_1e-16_ohm_m2": 38.5, "lowest_plasma_frequency_eV": 1.79, "highest_plasma_frequency_eV": 2.05, "resistivity_times_mean_free_path_along_best_axis_1e-16_ohm_m2": 37.5, "resistivity_times_mean_free_path_along_worst_axis_1e-16_ohm_m2": 40.7}, "ground_state": {"method": "r²SCAN", "program": "dft", "energy_above_hull_meV_per_atom": 43, "magnetic_order": "none"}, "notes_on_the_results": {"notes": ["The plasma frequency is 2.05 eV in the ab plane and 1.79 along c, with a root mean square of 1.97. On their own k-mesh, these sums have 0.60 states per eV and atom at the Fermi level.", "The resistivity times λ is 37.5 × 10⁻¹⁶ Ω m² in the ab plane and 40.7 along c, with a harmonic mean of 38.5."]}, "run_times": {"this_property": ["r²SCAN single point with band energies, 5 runs (12 atoms, 144 k-points): from 11 s (bands at 31 k-points) to 57 s (bands at 320 k-points) on 4 vCPUs, summing to 3.4 min.", "BoltzTraP2, band interpolation and Boltzmann transport, 3 runs (12 atoms): from 3 s (8 bands, 69 irreducible k-points) to 6 s (7 bands, 204 irreducible k-points) on 4 vCPUs (AMD EPYC), summing to 13 s.", "Together these used 15 vCPU-minutes."]}}